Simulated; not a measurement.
{"reaction": "YMe3 + NH3 → YMe2(NH2) + CH4", "what": "Exchange of Me in trimethylyttrium with NH3, in the gas", "ligands": {"Me": "methyl", "NH2": "amido"}, "about": "Each species is calculated as one uncharged molecule in vacuum, in its lowest form found, whatever its form in a real solid, liquid or vapour. Molecules are chosen to fill series, and some have never been made.", "series": ["Exchange of Me in MMe3 with NH3, in the gas", "Exchange of X in YX3 with NH3, in the gas"], "method": {"program": "The DFT code, in Gaussian basis sets, with all electrons and scalar relativity (X2C).", "structures": "Shapes, conformers and spins were searched with the learned potential OrbMol-v2. The lowest few of each spin were then relaxed in PBE0-D3(BJ), which also gave the harmonic vibrations. That used x2c-TZVPPall on C and H, and the energies' basis on other atoms.", "energies": "Single points on those structures, each with a search for lower electronic states, in x2c-TZVPPall (quadruple zeta from K on) with added diffuse functions, and with no counterpoise correction. Open shells are unrestricted, and so is a singlet where that lowers it. Each species has the spin that is lowest in ωB97M-V, which is the main method. ωB97M(2) is a double hybrid.", "CCSD(T)": "On restricted Hartree–Fock orbitals, in x2c-TZVPPall, plus MP2's change on going to x2c-QZVPPall with added diffuse functions. Hf to Hg instead have cc-pwCVTZ-PP and cc-pwCVQZ-PP, with core potentials. The valence is correlated, with any shells just under it, and the rest is frozen. It isn't extrapolated to a complete basis.", "thermal_terms": "An ideal gas at 1 bar, of rigid rotors with PBE0-D3(BJ)'s unscaled harmonic vibrations. The entropy of modes under about 100 cm⁻¹ is damped by Grimme's formula. Only one conformer counts, so entropies and free energies of floppy molecules are rough. All the methods share these terms, and the spin–orbit shift.", "charges_and_bond_orders": "Intrinsic charges and spin populations come from the DFT code's own form of intrinsic atomic orbitals, and bond orders are Wiberg–Mayer indices in similar orbitals.", "spin_orbit_coupling": "Its shift is that of self-consistent two-component PBE0, in a triple-zeta basis with spin–orbit core potentials on heavy atoms. A light degenerate radical has its first-order lowering instead, and a free F, Cl or Br atom has its hydride's shift plus that lowering (an atom's from the DFT code's built-in PBE atom)."}, "check_against_measurements": "This reaction counts as unchecked, as the check had too few cases like it. On 30 measured exchange enthalpies (nearly all the mean, per ligand, of replacing all of a centre's halides, methyls or hydrides with HF or water), ωB97M-V is off by a mean of 5 kJ/mol (11%), and passes the marks that were set beforehand.", "check_of_the_search": "Of 139 random reactions that were searched again, with 2.5 times the effort and other random starts, 0 of 263 species and 2 of 32 saddles came out over 4 kJ/mol lower. The largest fall in a barrier was 41 kJ/mol (13%). The reaction enthalpies moved by a mean of 0.1 kJ/mol (0.04%). That leaves out 1 whose repeat hadn't ended.", "products_less_reactants": {"enthalpy_at_298_K_kJ_per_mol": {"ωB97M-V": -125.9, "PBE0-D3(BJ)": -120.9, "r²SCAN-D4": -123.7, "ωB97M(2)": -128.8, "CCSD(T)": -127.7}, "agreement": "The 5 values agree on its sign. They span 8 kJ/mol, or 6% of ωB97M-V's.", "its_parts_kJ_per_mol": {"ωB97M-V electronic energy": -127.6, "spin–orbit shift": 0.0, "PBE0-D3(BJ) zero-point energy": 3.1, "heating to 298 K": -1.4}, "PBE0-D3(BJ)_entropy_at_298_K_J_per_mol_K": -4, "ωB97M-V_Gibbs_energy_at_1_bar_kJ_per_mol": {"298 K": -125, "500 K": -124, "700 K": -124}, "D3(BJ)_dispersion's_part_of_PBE0's_value_kJ_per_mol": 1.3}, "barrier": {"path": "One step, in the reactant's spin, in which one molecule of the co-reactant binds to the centre, and passes a hydrogen to the leaving ligand's donor atom. No other mechanism was searched, and one may be faster. Any complex of the two reactants isn't calculated here. Where a Lewis acid meets a base such as NH3 or H2O, the barrier from their complex can be higher by 100 kJ/mol or more.", "search": "It's the lowest found in 16 tries with the learned potential OrbMol-v2, refined in PBE0-D3(BJ). Only the potential's own saddle, which lies close by, was followed downhill to both sides.", "check_against_measurements": "This kind of step is unchecked, as the check had no such case. A check on 9 measured activation energies (of β-hydride elimination from alkyls of B, Al and Ga, and of the decay of SiH4, Si2H6 and GeH4) missed its marks, as only 5 gave a saddle in PBE0. With ωB97M-V added for such saddles, 9 of the same cases give one, and ωB97M-V is off by a mean of 10 kJ/mol (6.3%), and most on Si2H6, whose saddle lies under its products. Its changes between like molecules are 83% off, and too few are clear for a verdict.", "notes": ["The saddle lies below the separate reactants, which first bind to each other."], "from_the_separate_reactants_to_the_saddle_without_tunnelling": {"enthalpy_at_298_K_kJ_per_mol": {"ωB97M-V": -61.1, "PBE0-D3(BJ)": -71.3, "r²SCAN-D4": -75.3, "ωB97M(2)": -62.6, "CCSD(T)": -64.4}, "agreement": "The 5 values agree on its sign. They span 14 kJ/mol, or 23% of ωB97M-V's.", "its_parts_kJ_per_mol": {"ωB97M-V electronic energy": -54.5, "spin–orbit shift": 0.0, "PBE0-D3(BJ) zero-point energy": -1.7, "heating to 298 K": -4.9}, "PBE0-D3(BJ)_entropy_at_298_K_J_per_mol_K": -143, "ωB97M-V_Gibbs_energy_at_1_bar_kJ_per_mol": {"298 K": -19, "500 K": 10, "700 K": 39}, "D3(BJ)_dispersion's_part_of_PBE0's_value_kJ_per_mol": -7.9}, "saddle_in_PBE0-D3(BJ)": {"imaginary_wavenumber_cm⁻¹": 1303, "breaking": [{"bond": "N–H", "length_Å": 1.312, "order": 0.43}, {"bond": "Y–C", "length_Å": 2.485, "order": 0.39}], "forming": [{"bond": "C–H", "length_Å": 1.476, "order": 0.39}, {"bond": "Y–N", "length_Å": 2.278, "order": 0.56}], "moving_hydrogen's_intrinsic_charge_e": 0.26, "centre's_intrinsic_charge_e": 1.4, "atoms_Å": "Y 0.000 0.000 0.000; C 1.175 -1.924 -0.677; H 1.993 -1.703 -1.377; H 1.634 -2.447 0.172; H 0.537 -2.660 -1.186; C 0.395 0.682 2.219; H 0.371 1.771 2.360; H 1.369 0.341 2.593; H -0.354 0.273 2.912; C 0.159 1.863 -1.637; H 0.966 1.357 -2.190; H -0.319 2.529 -2.357; H 0.633 2.521 -0.893; N -2.057 0.391 -0.897; H -1.122 1.183 -1.363; H -2.475 -0.121 -1.664; H -2.789 0.951 -0.476"}}, "rates": {"method": "Transition-state theory for this one path, with no tunnelling or recrossing, for a free precursor molecule in 100 Pa of the co-reactant. It's capped where the step or its reverse would outrun the collisions of hard spheres 5 Å across. Where the two bind by over about 90 kJ/mol, most of the precursor can be held as their complex, and reacts more slowly than this. It's the forward rate alone, in the high-pressure limit, so a small molecule at a reactor's pressure can be far slower, and a surface far faster. The rates aren't checked against measurements, and an error of 10 kJ/mol changes one 8-fold at 300 °C. The methods share their entropies, whose error can be tenfold too, and isn't in the spread.", "200 °C": "In every method it's at the cap that the reactants' meeting sets, 10^7.0 per s, so the energies don't limit it.", "300 °C": "In every method it's at the cap that the reactants' meeting sets, 10^6.9 per s, so the energies don't limit it.", "400 °C": "In every method it's at the cap that the reactants' meeting sets, 10^6.9 per s, so the energies don't limit it."}, "species": [{"species": "YMe3", "name": "trimethylyttrium", "formula": "C3H9Y", "spin": "singlet", "starts_relaxed": {"by the learned potential": 16, "by DFT, until clearly higher": 1}, "in_PBE0-D3(BJ)": {"bonds_to_the_centre": [{"ligand": "Me", "count": 3, "distances_Å": {"Y–C": 2.338}, "bond_order": 0.81, "relaxed_force_constant_N_per_m": 141, "ligand's_intrinsic_charge_e": -0.48}], "angles_degrees": {"C–Y–C": [112]}, "centre's_charge_e": {"intrinsic": 1.43, "Bader": 2.0}, "dipole_moment_D": 3.74, "highest_filled_level_eV": -6.37, "orbital_gap_eV": 4.61, "zero_point_energy_kJ_per_mol": 259.4, "entropy_at_298_K_J_per_mol_K": 398, "strongest_harmonic_infrared_bands_[cm⁻¹,km/mol]": [[410, 77], [487, 201], [1140, 50], [3059, 87], [3076, 59]], "atoms_Å": "Y 0.000 0.000 0.000; C 1.477 -1.759 -0.440; H 2.182 -1.508 -1.243; H 2.077 -2.013 0.443; H 0.980 -2.689 -0.750; C -0.001 0.613 2.257; H 0.247 1.673 2.391; H 0.734 0.038 2.835; H -0.970 0.460 2.756; C 0.351 1.830 -1.413; H 1.197 1.662 -2.092; H -0.510 2.073 -2.051; H 0.577 2.741 -0.845"}}, {"species": "NH3", "name": "ammonia", "formula": "H3N", "smiles": "N", "spin": "singlet"}, {"species": "YMe2(NH2)", "name": "amidodimethylyttrium", "formula": "C2H8NY", "spin": "singlet", "starts_relaxed": {"by the learned potential": 24, "by DFT, until clearly higher": 1}, "in_PBE0-D3(BJ)": {"bonds_to_the_centre": [{"ligand": "Me", "count": 2, "distances_Å": {"Y–C": 2.362}, "bond_order": 0.76, "relaxed_force_constant_N_per_m": 132, "ligand's_intrinsic_charge_e": -0.51}, {"ligand": "NH2", "count": 1, "distances_Å": {"Y–N": 2.13}, "bond_order": 1.03, "relaxed_force_constant_N_per_m": 236, "ligand's_intrinsic_charge_e": -0.42}], "angles_degrees": {"C–Y–C": [117], "C–Y–N": [120]}, "centre's_charge_e": {"intrinsic": 1.45, "Bader": 2.09}, "dipole_moment_D": 1.82, "highest_filled_level_eV": -6.24, "orbital_gap_eV": 4.7, "zero_point_energy_kJ_per_mol": 235.7, "entropy_at_298_K_J_per_mol_K": 401, "strongest_harmonic_infrared_bands_[cm⁻¹,km/mol]": [[354, 57], [486, 134], [527, 177], [571, 174], [3051, 59]], "atoms_Å": "Y 0.000 0.000 0.000; C -1.926 0.816 1.097; H -1.718 1.181 2.112; H -2.346 1.677 0.555; H -2.748 0.093 1.187; C 2.016 1.192 0.305; H 1.939 2.196 -0.139; H 2.253 1.361 1.365; H 2.906 0.733 -0.143; N -0.202 -1.350 -1.635; H 0.525 -1.641 -2.278; H -1.054 -1.794 -1.959"}}, {"species": "CH4", "name": "methane", "formula": "CH4", "smiles": "C", "spin": "singlet"}], "run_times": ["search over shapes, conformers and spins, with the learned potential OrbMol-v2, 4 runs (4 to 13 atoms): 11 to 56 s each on 4 vCPUs (AMD EPYC).", "PBE0-D3(BJ) relaxations and vibrations, in the DFT code, 4 runs (4 to 13 atoms): 7 to 414 s each on 4 vCPUs (AMD EPYC).", "single points in four functionals, with PBE0's charges and bond orders, in the DFT code, 4 runs (4 to 13 atoms): 14 to 107 s each on 4 vCPUs (AMD EPYC).", "PBE0 single points without and with spin–orbit coupling, in the DFT code, 5 runs (4 to 17 atoms): 3 to 15 s each on 4 vCPUs (AMD EPYC).", "CCSD(T) in a triple-zeta basis, and MP2 in a quadruple-zeta one, in the DFT code, 3 runs (12 to 17 atoms): 42 to 164 s each on 16 vCPUs (AMD EPYC).", "CCSD(T) in a triple-zeta basis, and MP2 in a quadruple-zeta one, in the DFT code, 2 runs (4 to 5 atoms): 3 to 5 s each on 4 vCPUs (AMD EPYC).", "search for the saddle point, with the learned potential OrbMol-v2 (17 atoms): 192 s on 4 vCPUs (AMD EPYC).", "PBE0-D3(BJ) saddle search and vibrations, in the DFT code (17 atoms): 116 s on 8 vCPUs (AMD EPYC).", "single points in four functionals, with PBE0's charges and bond orders, in the DFT code (17 atoms): 102 s on 8 vCPUs (AMD EPYC)."]}